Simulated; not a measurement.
{"material": "amorphous Ca₀.₅Si₀.₅O₀.₉₁N₀.₃₉ on GaN", "family": "amorphous insulators on GaN and silicon carbide", "design": {"channel": "GaN", "host": "Si", "guest": "Ca", "share": 0.5, "nitrogen": 0.3}, "what": "one periodic stack of amorphous Ca₀.₅Si₀.₅O₀.₉₁N₀.₃₉ and GaN(0001), with two interfaces", "formula": "Ca27Ga120H18N144O54Si27", "method": "Quenched from the melt with the learned potential PET-MAD, and partly relaxed in r²SCAN with the channel's inner planes held. The barriers use this stack's line-up, HSE06 edges for the channel, and dielectric-dependent PBE0 edges for the vibrating glass. The channel is two mirrored halves, whose backs are capped with hydrogen and face each other across a gap.", "check_against_measurements": {"summary": "Barriers for holes were compared with 18 photoemission values from three groups, mostly of simple oxides on GaN. A change of insulator within one group's values was 0.63 eV off, against 1.03 eV for predicting no change, but among the metal oxides alone it was hardly better than predicting no change. Barriers for electrons failed the same check (1.6 eV off, no better than no change), and oxynitrides, the interface's own dipole and the other properties are unchecked.", "properties": {"barrier for holes": {"bar": "missed, with an error in a change of 0.63 eV, where 0.5 was allowed and predicting no change gives 1.03", "least_change_taken_as_resolved": "0.65 eV"}}, "failed": {"barrier for electrons": "an error in a change of 1.63 eV, against a bar of 0.50 and 1.60 for predicting no change"}}, "known_limit": "Against 12 measured cases on GaN and SiC, ten of this method's conduction edges were within about 0.8 eV, as often high as low. MgO's was about 3 eV too low, and that of an oxide of Al and Ti 1.5 eV too high. So a change in the barrier for electrons between insulators was no better than predicting none.", "caveats": ["By our own rule, a cell is partly crystallised if its cations' strongest Bragg peak is over half a perfect crystal's. Glassy ones have 0.15 to 0.4 of it, and some lie between.", "The hybrid's gaps of these glasses can miss those of real films by about 2 eV either way. Silica's is 9.9 eV against a measured 8.9 (Afanas'ev and Stesmans, 2000), and MgO's barriers on GaN are 2.3 eV for holes and 0.1 for electrons, against a measured 1.2 and 2.8 (Supardan and colleagues, 2019)."], "against_photoemission": "This very pair wasn't compared. In the check's SiO₂ on GaN, the barrier for holes is within 0.1 eV of the median of 2 series of measurements (whose values span 1.2 eV). Nitrogen moves the valence edge, and this design may miss by another amount.", "quench_ps": 13.8, "partly_crystallised": false, "strongest_bragg_peak_of_the_cations": 0.156, "barriers_ev": {"electrons": 2.029, "holes": 0.208}, "r2scan_gap_at_one_k_point_ev": 1.391, "largest_force_left_ev_angstrom": 0.123, "structure_from_learned_potential": {"lattice_angstrom": [[9.567, 5.524, 0.0], [-9.567, 5.524, 0.0], [0.0, 0.0, 48.01]], "sites_fractional": [["Ga", 0.9945, 0.491, 0.5839], ["Ga", 0.1574, 0.8348, 0.586], ["Ga", 0.9955, 0.0004, 0.5855], ["Ga", 0.1689, 0.3335, 0.5824], ["Ga", 0.3305, 0.6725, 0.584], ["Ga", 0.3286, 0.1576, 0.5879], ["Ga", 0.4954, 0.5074, 0.5839], ["Ga", 0.6682, 0.8374, 0.5828], ["Ga", 0.5009, 0.0041, 0.5839], ["Ga", 0.6589, 0.3425, 0.5839], ["Ga", 0.831, 0.6695, 0.5837], ["Ga", 0.8339, 0.1671, 0.5819], ["N", 0.1584, 0.666, 0.573], ["N", 0.329, 0.9953, 0.5716], ["N", 0.167, 0.1642, 0.572], ["N", 0.3294, 0.5043, 0.5704], ["N", 0.5006, 0.8388, 0.5702], ["N", 0.4877, 0.3318, 0.5718], ["N", 0.6655, 0.6687, 0.5698], ["N", 0.8333, 0.0026, 0.5699], ["N", 0.669, 0.1757, 0.5719], ["N", 0.8328, 0.5009, 0.5712], ["N", 0.9953, 0.835, 0.5707], ["N", 0.0006, 0.3313, 0.5697], ["Ga", 0.1657, 0.6672, 0.531], ["Ga", 0.3324, 0.9995, 0.5308], ["Ga", 0.1672, 0.1655, 0.5309], ["Ga", 0.3334, 0.5008, 0.5299], ["Ga", 0.5003, 0.8343, 0.53], ["Ga", 0.4971, 0.3324, 0.5308], ["Ga", 0.6667, 0.6669, 0.5298], ["Ga", 0.8339, 0.9998, 0.5296], ["Ga", 0.6668, 0.1679, 0.5303], ["Ga", 0.8333, 0.5002, 0.5303], ["Ga", 0.9995, 0.8337, 0.5304], ["Ga", 0.0004, 0.3333, 0.5294], ["N", 0.0, 0.5, 0.517], ["N", 0.1667, 0.8333, 0.517], ["N", 0.0, 0.0, 0.517], ["N", 0.1667, 0.3333, 0.517], ["N", 0.3333, 0.6667, 0.517], ["N", 0.3333, 0.1667, 0.517], ["N", 0.5, 0.5, 0.517], ["N", 0.6667, 0.8333, 0.517], ["N", 0.5, 0.0, 0.517], ["N", 0.6667, 0.3333, 0.517], ["N", 0.8333, 0.6667, 0.517], ["N", 0.8333, 0.1667, 0.517], ["Ga", 0.0, 0.5, 0.4762], ["Ga", 0.1667, 0.8333, 0.4762], ["Ga", 0.0, 0.0, 0.4762], ["Ga", 0.1667, 0.3333, 0.4762], ["Ga", 0.3333, 0.6667, 0.4762], ["Ga", 0.3333, 0.1667, 0.4762], ["Ga", 0.5, 0.5, 0.4762], ["Ga", 0.6667, 0.8333, 0.4762], ["Ga", 0.5, 0.0, 0.4762], ["Ga", 0.6667, 0.3333, 0.4762], ["Ga", 0.8333, 0.6667, 0.4762], ["Ga", 0.8333, 0.1667, 0.4762], ["N", 0.1667, 0.6667, 0.4629], ["N", 0.3333, 1.0, 0.4629], ["N", 0.1667, 0.1667, 0.4629], ["N", 0.3333, 0.5, 0.4629], ["N", 0.5, 0.8333, 0.4629], ["N", 0.5, 0.3333, 0.4629], ["N", 0.6667, 0.6667, 0.4629], ["N", 0.8333, 1.0, 0.4629], ["N", 0.6667, 0.1667, 0.4629], ["N", 0.8333, 0.5, 0.4629], ["N", 0.0, 0.8333, 0.4629], ["N", 1.0, 0.3333, 0.4629], ["Ga", 0.1667, 0.6667, 0.4221], ["Ga", 0.3333, 1.0, 0.4221], ["Ga", 0.1667, 0.1667, 0.4221], ["Ga", 0.3333, 0.5, 0.4221], ["Ga", 0.5, 0.8333, 0.4221], ["Ga", 0.5, 0.3333, 0.4221], ["Ga", 0.6667, 0.6667, 0.4221], ["Ga", 0.8333, 1.0, 0.4221], ["Ga", 0.6667, 0.1667, 0.4221], ["Ga", 0.8333, 0.5, 0.4221], ["Ga", 0.0, 0.8333, 0.4221], ["Ga", 1.0, 0.3333, 0.4221], ["N", 0.0, 0.5, 0.4088], ["N", 0.1667, 0.8333, 0.4088], ["N", 0.0, 0.0, 0.4088], ["N", 0.1667, 0.3333, 0.4088], ["N", 0.3333, 0.6667, 0.4088], ["N", 0.3333, 0.1667, 0.4088], ["N", 0.5, 0.5, 0.4088], ["N", 0.6667, 0.8333, 0.4088], ["N", 0.5, 0.0, 0.4088], ["N", 0.6667, 0.3333, 0.4088], ["N", 0.8333, 0.6667, 0.4088], ["N", 0.8333, 0.1667, 0.4088], ["Ga", 0.0, 0.5, 0.368], ["Ga", 0.1667, 0.8333, 0.368], ["Ga", 0.0, 0.0, 0.368], ["Ga", 0.1667, 0.3333, 0.368], ["Ga", 0.3333, 0.6667, 0.368], ["Ga", 0.3333, 0.1667, 0.368], ["Ga", 0.5, 0.5, 0.368], ["Ga", 0.6667, 0.8333, 0.368], ["Ga", 0.5, 0.0, 0.368], ["Ga", 0.6667, 0.3333, 0.368], ["Ga", 0.8333, 0.6667, 0.368], ["Ga", 0.8333, 0.1667, 0.368], ["N", 0.1667, 0.6667, 0.3547], ["N", 0.3333, 1.0, 0.3547], ["N", 0.1667, 0.1667, 0.3547], ["N", 0.3333, 0.5, 0.3547], ["N", 0.5, 0.8333, 0.3547], ["N", 0.5, 0.3333, 0.3547], ["N", 0.6667, 0.6667, 0.3547], ["N", 0.8333, 1.0, 0.3547], ["N", 0.6667, 0.1667, 0.3547], ["N", 0.8333, 0.5, 0.3547], ["N", 0.0, 0.8333, 0.3547], ["N", 1.0, 0.3333, 0.3547], ["H", 0.3333, 1.0, 0.3334], ["H", 0.1667, 0.1667, 0.3334], ["H", 0.3333, 0.5, 0.3334], ["H", 0.5, 0.8333, 0.3334], ["H", 0.6667, 0.6667, 0.3334], ["H", 0.6667, 0.1667, 0.3334], ["H", 0.8333, 0.5, 0.3334], ["H", 0.0, 0.8333, 0.3334], ["H", 1.0, 0.3333, 0.3334], ["Ga", 0.0165, 0.5074, 0.998], ["Ga", 0.1682, 0.8357, 0.0012], ["Ga", 0.0048, 0.997, 0.9962], ["Ga", 0.1723, 0.3332, 0.0063], ["Ga", 0.3371, 0.672, 0.0029], ["Ga", 0.3402, 0.1693, 0.001], ["Ga", 0.499, 0.4985, 0.9912], ["Ga", 0.6731, 0.831, 0.0016], ["Ga", 0.5039, 0.0008, 0.003], ["Ga", 0.6725, 0.3304, 0.9992], ["Ga", 0.834, 0.6617, 0.9964], ["Ga", 0.8391, 0.1634, 0.0032], ["N", 0.1729, 0.6723, 0.0151], ["N", 0.3388, 0.0015, 0.0144], ["N", 0.1705, 0.1658, 0.0138], ["N", 0.3379, 0.5034, 0.0125], ["N", 0.5071, 0.8358, 0.0144], ["N", 0.508, 0.3382, 0.0112], ["N", 0.665, 0.6595, 0.0115], ["N", 0.8409, 0.9968, 0.0135], ["N", 0.6707, 0.1656, 0.0144], ["N", 0.8413, 0.4968, 0.0114], ["N", 0.9976, 0.8294, 0.0129], ["N", 0.0053, 0.3353, 0.0134], ["Ga", 0.1666, 0.6674, 0.0549], ["Ga", 0.3334, 0.9997, 0.0548], ["Ga", 0.1662, 0.1642, 0.0546], ["Ga", 0.3366, 0.5017, 0.0542], ["Ga", 0.5015, 0.834, 0.055], ["Ga", 0.5018, 0.3356, 0.0527], ["Ga", 0.6664, 0.6638, 0.0525], ["Ga", 0.835, 0.9985, 0.0542], ["Ga", 0.6668, 0.1674, 0.0548], ["Ga", 0.8347, 0.5005, 0.0528], ["Ga", 0.9984, 0.8322, 0.0532], ["Ga", 0.0001, 0.3349, 0.0548], ["N", 0.0, 0.5, 0.0674], ["N", 0.1667, 0.8333, 0.0674], ["N", 0.0, 0.0, 0.0674], ["N", 0.1667, 0.3333, 0.0674], ["N", 0.3333, 0.6667, 0.0674], ["N", 0.3333, 0.1667, 0.0674], ["N", 0.5, 0.5, 0.0674], ["N", 0.6667, 0.8333, 0.0674], ["N", 0.5, 0.0, 0.0674], ["N", 0.6667, 0.3333, 0.0674], ["N", 0.8333, 0.6667, 0.0674], ["N", 0.8333, 0.1667, 0.0674], ["Ga", 0.0, 0.5, 0.1082], ["Ga", 0.1667, 0.8333, 0.1082], ["Ga", 0.0, 0.0, 0.1082], ["Ga", 0.1667, 0.3333, 0.1082], ["Ga", 0.3333, 0.6667, 0.1082], ["Ga", 0.3333, 0.1667, 0.1082], ["Ga", 0.5, 0.5, 0.1082], ["Ga", 0.6667, 0.8333, 0.1082], ["Ga", 0.5, 0.0, 0.1082], ["Ga", 0.6667, 0.3333, 0.1082], ["Ga", 0.8333, 0.6667, 0.1082], ["Ga", 0.8333, 0.1667, 0.1082], ["N", 0.1667, 0.6667, 0.1215], ["N", 0.3333, 1.0, 0.1215], ["N", 0.1667, 0.1667, 0.1215], ["N", 0.3333, 0.5, 0.1215], ["N", 0.5, 0.8333, 0.1215], ["N", 0.5, 0.3333, 0.1215], ["N", 0.6667, 0.6667, 0.1215], ["N", 0.8333, 1.0, 0.1215], ["N", 0.6667, 0.1667, 0.1215], ["N", 0.8333, 0.5, 0.1215], ["N", 0.0, 0.8333, 0.1215], ["N", 1.0, 0.3333, 0.1215], ["Ga", 0.1667, 0.6667, 0.1623], ["Ga", 0.3333, 1.0, 0.1623], ["Ga", 0.1667, 0.1667, 0.1623], ["Ga", 0.3333, 0.5, 0.1623], ["Ga", 0.5, 0.8333, 0.1623], ["Ga", 0.5, 0.3333, 0.1623], ["Ga", 0.6667, 0.6667, 0.1623], ["Ga", 0.8333, 1.0, 0.1623], ["Ga", 0.6667, 0.1667, 0.1623], ["Ga", 0.8333, 0.5, 0.1623], ["Ga", 0.0, 0.8333, 0.1623], ["Ga", 1.0, 0.3333, 0.1623], ["N", 0.0, 0.5, 0.1756], ["N", 0.1667, 0.8333, 0.1756], ["N", 0.0, 0.0, 0.1756], ["N", 0.1667, 0.3333, 0.1756], ["N", 0.3333, 0.6667, 0.1756], ["N", 0.3333, 0.1667, 0.1756], ["N", 0.5, 0.5, 0.1756], ["N", 0.6667, 0.8333, 0.1756], ["N", 0.5, 0.0, 0.1756], ["N", 0.6667, 0.3333, 0.1756], ["N", 0.8333, 0.6667, 0.1756], ["N", 0.8333, 0.1667, 0.1756], ["Ga", 0.0, 0.5, 0.2164], ["Ga", 0.1667, 0.8333, 0.2164], ["Ga", 0.0, 0.0, 0.2164], ["Ga", 0.1667, 0.3333, 0.2164], ["Ga", 0.3333, 0.6667, 0.2164], ["Ga", 0.3333, 0.1667, 0.2164], ["Ga", 0.5, 0.5, 0.2164], ["Ga", 0.6667, 0.8333, 0.2164], ["Ga", 0.5, 0.0, 0.2164], ["Ga", 0.6667, 0.3333, 0.2164], ["Ga", 0.8333, 0.6667, 0.2164], ["Ga", 0.8333, 0.1667, 0.2164], ["N", 0.1667, 0.6667, 0.2297], ["N", 0.3333, 1.0, 0.2297], ["N", 0.1667, 0.1667, 0.2297], ["N", 0.3333, 0.5, 0.2297], ["N", 0.5, 0.8333, 0.2297], ["N", 0.5, 0.3333, 0.2297], ["N", 0.6667, 0.6667, 0.2297], ["N", 0.8333, 1.0, 0.2297], ["N", 0.6667, 0.1667, 0.2297], ["N", 0.8333, 0.5, 0.2297], ["N", 0.0, 0.8333, 0.2297], ["N", 1.0, 0.3333, 0.2297], ["H", 0.3333, 1.0, 0.251], ["H", 0.1667, 0.1667, 0.251], ["H", 0.3333, 0.5, 0.251], ["H", 0.5, 0.8333, 0.251], ["H", 0.6667, 0.6667, 0.251], ["H", 0.6667, 0.1667, 0.251], ["H", 0.8333, 0.5, 0.251], ["H", 0.0, 0.8333, 0.251], ["H", 1.0, 0.3333, 0.251], ["Si", 0.3551, 0.8308, 0.74], ["Si", 0.075, 0.3203, 0.7693], ["Ca", 0.4634, 0.4949, 0.8627], ["N", 0.0968, 0.9499, 0.786], ["N", 0.1273, 0.0017, 0.6747], ["O", 0.8311, 0.4238, 0.6737], ["O", 0.5093, 0.1478, 0.6701], ["O", 0.635, 0.5108, 0.8933], ["O", 0.2053, 0.416, 0.7918], ["O", 0.8294, 0.151, 0.9652], ["N", 0.4591, 0.4866, 0.953], ["N", 0.5174, 0.5513, 0.6234], ["N", 0.0089, 0.1461, 0.7787], ["Ca", 0.6867, 0.5357, 0.751], ["Ca", 0.0725, 0.8457, 0.7105], ["Ca", 0.3889, 0.9438, 0.9066], ["Si", 0.5639, 0.318, 0.7917], ["O", 0.7081, 0.1739, 0.8603], ["O", 0.4331, 0.7656, 0.722], ["O", 0.7386, 0.4701, 0.8437], ["Si", 0.9471, 0.8612, 0.8059], ["N", 0.3678, 0.6965, 0.6218], ["Si", 0.2714, 0.3313, 0.7323], ["Si", 0.1729, 0.2868, 0.8725], ["Si", 0.5182, 0.839, 0.9498], ["O", 0.6801, 0.2832, 0.9601], ["O", 0.11, 0.5627, 0.8246], ["O", 0.9026, 0.6522, 0.6946], ["Ca", 0.7162, 0.2534, 0.645], ["O", 0.1853, 0.7531, 0.7371], ["N", 0.0377, 0.0068, 0.9579], ["O", 0.328, 0.1386, 0.9635], ["N", 0.9548, 0.9233, 0.8387], ["O", 0.6356, 0.3781, 0.6217], ["Ca", 0.2936, 0.5322, 0.9315], ["Si", 0.8281, 0.985, 0.6375], ["Si", 0.3241, 0.7281, 0.6537], ["Si", 0.1214, 0.9824, 0.6406], ["O", 0.5238, 0.2654, 0.76], ["O", 0.0416, 0.1585, 0.8896], ["O", 0.7194, 0.3174, 0.793], ["Ca", 0.6074, 0.0739, 0.7689], ["N", 0.0772, 0.5416, 0.9604], ["O", 0.8087, 0.6266, 0.9592], ["N", 0.2307, 0.1665, 0.7452], ["O", 0.7979, 0.0029, 0.6697], ["Ca", 0.1913, 0.1855, 0.8166], ["O", 0.4136, 0.4637, 0.7458], ["N", 0.6761, 0.8528, 0.6227], ["O", 0.3174, 0.3405, 0.699], ["O", 0.4968, 0.8021, 0.9179], ["Ca", 0.0855, 0.6719, 0.7817], ["Si", 0.073, 0.05, 0.7594], ["O", 0.3595, 0.8911, 0.6586], ["N", 0.1262, 0.3526, 0.7358], ["N", 0.6009, 0.4859, 0.7985], ["N", 0.9812, 0.9947, 0.6253], ["O", 0.6994, 0.6818, 0.8418], ["O", 0.6489, 0.8292, 0.9625], ["O", 0.1566, 0.3317, 0.6216], ["O", 0.4419, 0.1898, 0.8092], ["N", 0.0927, 0.3199, 0.8438], ["Si", 0.835, 0.032, 0.7868], ["O", 0.3868, 0.8537, 0.7737], ["O", 0.9731, 0.4304, 0.6225], ["N", 0.8249, 0.4133, 0.8912], ["O", 0.4737, 0.7254, 0.6665], ["O", 0.019, 0.3029, 0.6682], ["Si", 0.777, 0.5247, 0.8785], ["Si", 0.7009, 0.1527, 0.9489], ["Si", 0.8424, 0.7949, 0.8624], ["Si", 0.1844, 0.0011, 0.95], ["O", 0.9661, 0.37, 0.781], ["O", 0.6738, 0.7227, 0.7375], ["Ca", 0.5603, 0.9515, 0.6931], ["Si", 0.6554, 0.5289, 0.6351], ["Si", 0.1899, 0.4704, 0.8254], ["O", 0.8866, 0.5255, 0.7575], ["O", 0.8102, 0.6422, 0.6221], ["N", 0.815, 0.8654, 0.787], ["N", 0.9087, 0.6959, 0.8755], ["O", 0.5465, 0.001, 0.9596], ["N", 0.2874, 0.2343, 0.8603], ["O", 0.3575, 0.7319, 0.9637], ["O", 0.6623, 0.4175, 0.7146], ["O", 0.5237, 0.0618, 0.621], ["O", 0.7999, 0.8726, 0.8859], ["Ca", 0.3263, 0.0469, 0.7711], ["O", 0.5407, 0.1958, 0.897], ["Ca", 0.3297, 0.3206, 0.6524], ["Si", 0.1815, 0.7067, 0.9492], ["O", 0.2795, 0.9188, 0.8664], ["Ca", 0.9872, 0.6364, 0.6494], ["Ca", 0.4489, 0.5902, 0.7852], ["O", 0.3577, 0.5624, 0.8302], ["Ca", 0.8671, 0.3436, 0.8324], ["N", 0.7388, 0.1448, 0.9159], ["Ca", 0.6685, 0.6629, 0.9319], ["Ca", 0.1298, 0.9998, 0.8783], ["Ca", 0.4367, 0.2881, 0.926], ["Ca", 0.5001, 0.6012, 0.7055], ["O", 0.1788, 0.6272, 0.6683], ["Si", 0.5225, 0.7075, 0.6331], ["N", 0.9524, 0.9466, 0.7347], ["N", 0.1836, 0.8495, 0.9617], ["Ca", 0.4423, 0.139, 0.8543], ["O", 0.767, 0.0863, 0.8088], ["Si", 0.7309, 0.5797, 0.8213], ["Si", 0.7565, 0.5057, 0.6887], ["N", 0.3012, 0.1073, 0.6283], ["Si", 0.7938, 0.8656, 0.7502], ["Si", 0.8307, 0.3648, 0.7649], ["Si", 0.0145, 0.3154, 0.6353], ["Ca", 0.0324, 0.4622, 0.7019], ["Ca", 0.46, 0.2176, 0.7132], ["O", 0.8891, 0.685, 0.8071], ["Si", 0.7056, 0.2354, 0.8915], ["Ca", 0.846, 0.0673, 0.8585], ["O", 0.206, 0.7074, 0.916], ["N", 0.639, 0.5275, 0.6693], ["Ca", 0.0115, 0.1109, 0.6948], ["O", 0.4326, 0.9986, 0.7291], ["O", 0.7424, 0.9857, 0.7557], ["O", 0.7722, 0.2459, 0.7422], ["O", 0.8644, 0.1598, 0.6233], ["O", 0.2377, 0.0287, 0.9179], ["Ca", 0.8672, 0.4837, 0.9385], ["Si", 0.4108, 0.0508, 0.6446], ["Ca", 0.9039, 0.0576, 0.9275], ["O", 0.2697, 0.4282, 0.8914], ["O", 0.1166, 0.8395, 0.6244], ["Ca", 0.1251, 0.6908, 0.8698]]}, "structure_after_r2scan": {"lattice_angstrom": [[9.567, 5.524, 0.0], [-9.567, 5.524, 0.0], [0.0, 0.0, 48.01]], "sites_fractional": [["Ga", 0.9917, 0.4884, 0.5846], ["Ga", 0.156, 0.8322, 0.5864], ["Ga", 0.993, 0.9986, 0.5853], ["Ga", 0.1664, 0.3317, 0.5835], ["Ga", 0.3289, 0.6707, 0.5853], ["Ga", 0.3249, 0.1544, 0.587], ["Ga", 0.4938, 0.5057, 0.5846], ["Ga", 0.6656, 0.8348, 0.5837], ["Ga", 0.499, 0.0025, 0.5847], ["Ga", 0.6573, 0.3401, 0.5843], ["Ga", 0.83, 0.6683, 0.5844], ["Ga", 0.8313, 0.1643, 0.5826], ["N", 0.1567, 0.6634, 0.5734], ["N", 0.3278, 0.9922, 0.5713], ["N", 0.1642, 0.1632, 0.5718], ["N", 0.3277, 0.5028, 0.571], ["N", 0.4986, 0.8368, 0.5708], ["N", 0.4867, 0.3306, 0.5719], ["N", 0.6645, 0.6672, 0.5701], ["N", 0.8301, 0.0002, 0.5701], ["N", 0.6671, 0.1737, 0.5721], ["N", 0.8311, 0.4995, 0.5715], ["N", 0.9944, 0.8334, 0.5708], ["N", 0.998, 0.3291, 0.5702], ["Ga", 0.1656, 0.6669, 0.5313], ["Ga", 0.3324, 0.9989, 0.5308], ["Ga", 0.1668, 0.1658, 0.531], ["Ga", 0.333, 0.5007, 0.5304], ["Ga", 0.5, 0.8341, 0.5305], ["Ga", 0.497, 0.3326, 0.5309], ["Ga", 0.6667, 0.6668, 0.5301], ["Ga", 0.8333, 0.9995, 0.5298], ["Ga", 0.6666, 0.1677, 0.5306], ["Ga", 0.8333, 0.5002, 0.5306], ["Ga", 0.9994, 0.8334, 0.5305], ["Ga", 0.0002, 0.333, 0.5298], ["N", 0.0, 0.5, 0.517], ["N", 0.1667, 0.8333, 0.517], ["N", 0.0, 0.0, 0.517], ["N", 0.1667, 0.3333, 0.517], ["N", 0.3333, 0.6667, 0.517], ["N", 0.3333, 0.1667, 0.517], ["N", 0.5, 0.5, 0.517], ["N", 0.6667, 0.8333, 0.517], ["N", 0.5, 0.0, 0.517], ["N", 0.6667, 0.3333, 0.517], ["N", 0.8333, 0.6667, 0.517], ["N", 0.8333, 0.1667, 0.517], ["Ga", 0.0, 0.5, 0.4762], ["Ga", 0.1667, 0.8333, 0.4762], ["Ga", 0.0, 0.0, 0.4762], ["Ga", 0.1667, 0.3333, 0.4762], ["Ga", 0.3333, 0.6667, 0.4762], ["Ga", 0.3333, 0.1667, 0.4762], ["Ga", 0.5, 0.5, 0.4762], ["Ga", 0.6667, 0.8333, 0.4762], ["Ga", 0.5, 0.0, 0.4762], ["Ga", 0.6667, 0.3333, 0.4762], ["Ga", 0.8333, 0.6667, 0.4762], ["Ga", 0.8333, 0.1667, 0.4762], ["N", 0.1667, 0.6667, 0.4629], ["N", 0.3333, 1.0, 0.4629], ["N", 0.1667, 0.1667, 0.4629], ["N", 0.3333, 0.5, 0.4629], ["N", 0.5, 0.8333, 0.4629], ["N", 0.5, 0.3333, 0.4629], ["N", 0.6667, 0.6667, 0.4629], ["N", 0.8333, 1.0, 0.4629], ["N", 0.6667, 0.1667, 0.4629], ["N", 0.8333, 0.5, 0.4629], ["N", 0.0, 0.8333, 0.4629], ["N", 1.0, 0.3333, 0.4629], ["Ga", 0.1667, 0.6667, 0.4221], ["Ga", 0.3333, 1.0, 0.4221], ["Ga", 0.1667, 0.1667, 0.4221], ["Ga", 0.3333, 0.5, 0.4221], ["Ga", 0.5, 0.8333, 0.4221], ["Ga", 0.5, 0.3333, 0.4221], ["Ga", 0.6667, 0.6667, 0.4221], ["Ga", 0.8333, 1.0, 0.4221], ["Ga", 0.6667, 0.1667, 0.4221], ["Ga", 0.8333, 0.5, 0.4221], ["Ga", 0.0, 0.8333, 0.4221], ["Ga", 1.0, 0.3333, 0.4221], ["N", 0.0, 0.5, 0.4088], ["N", 0.1667, 0.8333, 0.4088], ["N", 0.0, 0.0, 0.4088], ["N", 0.1667, 0.3333, 0.4088], ["N", 0.3333, 0.6667, 0.4088], ["N", 0.3333, 0.1667, 0.4088], ["N", 0.5, 0.5, 0.4088], ["N", 0.6667, 0.8333, 0.4088], ["N", 0.5, 0.0, 0.4088], ["N", 0.6667, 0.3333, 0.4088], ["N", 0.8333, 0.6667, 0.4088], ["N", 0.8333, 0.1667, 0.4088], ["Ga", 0.0, 0.5, 0.368], ["Ga", 0.1667, 0.8333, 0.368], ["Ga", 0.0, 0.0, 0.368], ["Ga", 0.1667, 0.3333, 0.368], ["Ga", 0.3333, 0.6667, 0.368], ["Ga", 0.3333, 0.1667, 0.368], ["Ga", 0.5, 0.5, 0.368], ["Ga", 0.6667, 0.8333, 0.368], ["Ga", 0.5, 0.0, 0.368], ["Ga", 0.6667, 0.3333, 0.368], ["Ga", 0.8333, 0.6667, 0.368], ["Ga", 0.8333, 0.1667, 0.368], ["N", 0.1667, 0.6667, 0.3547], ["N", 0.3333, 1.0, 0.3547], ["N", 0.1667, 0.1667, 0.3547], ["N", 0.3333, 0.5, 0.3547], ["N", 0.5, 0.8333, 0.3547], ["N", 0.5, 0.3333, 0.3547], ["N", 0.6667, 0.6667, 0.3547], ["N", 0.8333, 1.0, 0.3547], ["N", 0.6667, 0.1667, 0.3547], ["N", 0.8333, 0.5, 0.3547], ["N", 0.0, 0.8333, 0.3547], ["N", 1.0, 0.3333, 0.3547], ["H", 0.3333, 1.0, 0.3334], ["H", 0.1667, 0.1667, 0.3334], ["H", 0.3333, 0.5, 0.3334], ["H", 0.5, 0.8333, 0.3334], ["H", 0.6667, 0.6667, 0.3334], ["H", 0.6667, 0.1667, 0.3334], ["H", 0.8333, 0.5, 0.3334], ["H", 0.0, 0.8333, 0.3334], ["H", 1.0, 0.3333, 0.3334], ["Ga", 0.0149, 0.508, 0.9978], ["Ga", 0.1674, 0.8364, 0.0008], ["Ga", 0.0039, 0.9975, 0.996], ["Ga", 0.1721, 0.3338, 0.0053], ["Ga", 0.3358, 0.6723, 0.0026], ["Ga", 0.3391, 0.1696, 0.0001], ["Ga", 0.4969, 0.4982, 0.9909], ["Ga", 0.6715, 0.8312, 0.0012], ["Ga", 0.5034, 0.0016, 0.0027], ["Ga", 0.6721, 0.3308, 0.9992], ["Ga", 0.8327, 0.6621, 0.9965], ["Ga", 0.8384, 0.1635, 0.0028], ["N", 0.1721, 0.673, 0.0149], ["N", 0.3383, 0.0023, 0.0141], ["N", 0.1704, 0.1666, 0.0136], ["N", 0.3372, 0.5044, 0.0125], ["N", 0.506, 0.8364, 0.0142], ["N", 0.5069, 0.3377, 0.011], ["N", 0.6642, 0.6604, 0.0114], ["N", 0.8395, 0.9968, 0.0134], ["N", 0.6703, 0.1657, 0.0143], ["N", 0.8402, 0.4974, 0.0116], ["N", 0.9973, 0.8299, 0.0128], ["N", 0.0046, 0.3355, 0.0132], ["Ga", 0.1666, 0.6675, 0.0546], ["Ga", 0.3334, 0.0, 0.0544], ["Ga", 0.1664, 0.1645, 0.0543], ["Ga", 0.3363, 0.5017, 0.0539], ["Ga", 0.5014, 0.8341, 0.0548], ["Ga", 0.5015, 0.3355, 0.0524], ["Ga", 0.6662, 0.664, 0.0523], ["Ga", 0.8349, 0.9985, 0.0539], ["Ga", 0.6667, 0.1674, 0.0547], ["Ga", 0.8346, 0.5006, 0.0527], ["Ga", 0.9982, 0.8323, 0.0531], ["Ga", 0.0002, 0.3349, 0.0544], ["N", 0.0, 0.5, 0.0674], ["N", 0.1667, 0.8333, 0.0674], ["N", 0.0, 0.0, 0.0674], ["N", 0.1667, 0.3333, 0.0674], ["N", 0.3333, 0.6667, 0.0674], ["N", 0.3333, 0.1667, 0.0674], ["N", 0.5, 0.5, 0.0674], ["N", 0.6667, 0.8333, 0.0674], ["N", 0.5, 0.0, 0.0674], ["N", 0.6667, 0.3333, 0.0674], ["N", 0.8333, 0.6667, 0.0674], ["N", 0.8333, 0.1667, 0.0674], ["Ga", 0.0, 0.5, 0.1082], ["Ga", 0.1667, 0.8333, 0.1082], ["Ga", 0.0, 0.0, 0.1082], ["Ga", 0.1667, 0.3333, 0.1082], ["Ga", 0.3333, 0.6667, 0.1082], ["Ga", 0.3333, 0.1667, 0.1082], ["Ga", 0.5, 0.5, 0.1082], ["Ga", 0.6667, 0.8333, 0.1082], ["Ga", 0.5, 0.0, 0.1082], ["Ga", 0.6667, 0.3333, 0.1082], ["Ga", 0.8333, 0.6667, 0.1082], ["Ga", 0.8333, 0.1667, 0.1082], ["N", 0.1667, 0.6667, 0.1215], ["N", 0.3333, 1.0, 0.1215], ["N", 0.1667, 0.1667, 0.1215], ["N", 0.3333, 0.5, 0.1215], ["N", 0.5, 0.8333, 0.1215], ["N", 0.5, 0.3333, 0.1215], ["N", 0.6667, 0.6667, 0.1215], ["N", 0.8333, 1.0, 0.1215], ["N", 0.6667, 0.1667, 0.1215], ["N", 0.8333, 0.5, 0.1215], ["N", 0.0, 0.8333, 0.1215], ["N", 1.0, 0.3333, 0.1215], ["Ga", 0.1667, 0.6667, 0.1623], ["Ga", 0.3333, 1.0, 0.1623], ["Ga", 0.1667, 0.1667, 0.1623], ["Ga", 0.3333, 0.5, 0.1623], ["Ga", 0.5, 0.8333, 0.1623], ["Ga", 0.5, 0.3333, 0.1623], ["Ga", 0.6667, 0.6667, 0.1623], ["Ga", 0.8333, 1.0, 0.1623], ["Ga", 0.6667, 0.1667, 0.1623], ["Ga", 0.8333, 0.5, 0.1623], ["Ga", 0.0, 0.8333, 0.1623], ["Ga", 1.0, 0.3333, 0.1623], ["N", 0.0, 0.5, 0.1756], ["N", 0.1667, 0.8333, 0.1756], ["N", 0.0, 0.0, 0.1756], ["N", 0.1667, 0.3333, 0.1756], ["N", 0.3333, 0.6667, 0.1756], ["N", 0.3333, 0.1667, 0.1756], ["N", 0.5, 0.5, 0.1756], ["N", 0.6667, 0.8333, 0.1756], ["N", 0.5, 0.0, 0.1756], ["N", 0.6667, 0.3333, 0.1756], ["N", 0.8333, 0.6667, 0.1756], ["N", 0.8333, 0.1667, 0.1756], ["Ga", 0.0, 0.5, 0.2164], ["Ga", 0.1667, 0.8333, 0.2164], ["Ga", 0.0, 0.0, 0.2164], ["Ga", 0.1667, 0.3333, 0.2164], ["Ga", 0.3333, 0.6667, 0.2164], ["Ga", 0.3333, 0.1667, 0.2164], ["Ga", 0.5, 0.5, 0.2164], ["Ga", 0.6667, 0.8333, 0.2164], ["Ga", 0.5, 0.0, 0.2164], ["Ga", 0.6667, 0.3333, 0.2164], ["Ga", 0.8333, 0.6667, 0.2164], ["Ga", 0.8333, 0.1667, 0.2164], ["N", 0.1667, 0.6667, 0.2297], ["N", 0.3333, 1.0, 0.2297], ["N", 0.1667, 0.1667, 0.2297], ["N", 0.3333, 0.5, 0.2297], ["N", 0.5, 0.8333, 0.2297], ["N", 0.5, 0.3333, 0.2297], ["N", 0.6667, 0.6667, 0.2297], ["N", 0.8333, 1.0, 0.2297], ["N", 0.6667, 0.1667, 0.2297], ["N", 0.8333, 0.5, 0.2297], ["N", 0.0, 0.8333, 0.2297], ["N", 1.0, 0.3333, 0.2297], ["H", 0.3333, 1.0, 0.251], ["H", 0.1667, 0.1667, 0.251], ["H", 0.3333, 0.5, 0.251], ["H", 0.5, 0.8333, 0.251], ["H", 0.6667, 0.6667, 0.251], ["H", 0.6667, 0.1667, 0.251], ["H", 0.8333, 0.5, 0.251], ["H", 0.0, 0.8333, 0.251], ["H", 1.0, 0.3333, 0.251], ["Si", 0.3828, 0.8553, 0.7417], ["Si", 0.0794, 0.3189, 0.7692], ["Ca", 0.4611, 0.5, 0.8624], ["N", 0.0978, 0.9491, 0.7879], ["N", 0.1353, 0.0091, 0.6734], ["O", 0.8155, 0.4165, 0.6784], ["O", 0.4865, 0.1689, 0.6674], ["O", 0.6293, 0.5101, 0.8926], ["O", 0.2088, 0.421, 0.7912], ["O", 0.827, 0.1481, 0.9649], ["N", 0.4532, 0.4858, 0.953], ["N", 0.5167, 0.5498, 0.6239], ["N", 0.0181, 0.1478, 0.78], ["Ca", 0.7636, 0.6109, 0.7529], ["Ca", 0.0899, 0.8564, 0.7091], ["Ca", 0.3833, 0.945, 0.9055], ["Si", 0.5728, 0.3332, 0.7884], ["O", 0.7046, 0.175, 0.8596], ["O", 0.4215, 0.7471, 0.7274], ["O", 0.7304, 0.4696, 0.8424], ["Si", 0.9433, 0.8667, 0.8063], ["N", 0.3652, 0.6955, 0.6234], ["Si", 0.2732, 0.3232, 0.7334], ["Si", 0.1712, 0.2883, 0.8719], ["Si", 0.5145, 0.8406, 0.9495], ["O", 0.6833, 0.2851, 0.9605], ["O", 0.1151, 0.5715, 0.8237], ["O", 0.9044, 0.6606, 0.6952], ["Ca", 0.7074, 0.2502, 0.6476], ["O", 0.2202, 0.8204, 0.742], ["N", 0.0345, 0.0089, 0.9578], ["O", 0.3251, 0.1393, 0.9626], ["N", 0.9432, 0.923, 0.839], ["O", 0.6358, 0.3775, 0.6221], ["Ca", 0.2917, 0.5365, 0.9306], ["Si", 0.8267, 0.9802, 0.638], ["Si", 0.3245, 0.7305, 0.6556], ["Si", 0.1183, 0.9787, 0.6396], ["O", 0.5271, 0.2469, 0.7596], ["O", 0.0379, 0.1596, 0.8886], ["O", 0.736, 0.3449, 0.7897], ["Ca", 0.6322, 0.1057, 0.7653], ["N", 0.0732, 0.5428, 0.9602], ["O", 0.8052, 0.6272, 0.9593], ["N", 0.2389, 0.1637, 0.7473], ["O", 0.8043, 0.9944, 0.6708], ["Ca", 0.2099, 0.2094, 0.8152], ["O", 0.4085, 0.4575, 0.7472], ["N", 0.6724, 0.85, 0.6237], ["O", 0.3238, 0.3291, 0.7005], ["O", 0.4916, 0.8059, 0.9176], ["Ca", 0.1103, 0.7106, 0.785], ["Si", 0.0803, 0.049, 0.7607], ["O", 0.3624, 0.8954, 0.6597], ["N", 0.1245, 0.3395, 0.7354], ["N", 0.612, 0.5022, 0.794], ["N", 0.9772, 0.9894, 0.6249], ["O", 0.6921, 0.6804, 0.8412], ["O", 0.6432, 0.8267, 0.9621], ["O", 0.1484, 0.3266, 0.6222], ["O", 0.4535, 0.2188, 0.8092], ["N", 0.096, 0.3278, 0.8434], ["Si", 0.8424, 0.042, 0.7866], ["O", 0.4247, 0.8922, 0.7749], ["O", 0.9647, 0.4253, 0.6235], ["N", 0.8185, 0.4131, 0.8905], ["O", 0.4731, 0.7215, 0.668], ["O", 0.0027, 0.2954, 0.6688], ["Si", 0.7705, 0.5233, 0.8774], ["Si", 0.7008, 0.1542, 0.9486], ["Si", 0.8339, 0.793, 0.8622], ["Si", 0.18, 0.0015, 0.9494], ["O", 0.9658, 0.3611, 0.7811], ["O", 0.6799, 0.7494, 0.7339], ["Ca", 0.5955, 0.9126, 0.6995], ["Si", 0.6549, 0.5282, 0.6354], ["Si", 0.1929, 0.4771, 0.8246], ["O", 0.9346, 0.5575, 0.7578], ["O", 0.8102, 0.6418, 0.6228], ["N", 0.8142, 0.8721, 0.7856], ["N", 0.9016, 0.6944, 0.8748], ["O", 0.5462, 0.0027, 0.9598], ["N", 0.2864, 0.2356, 0.8603], ["O", 0.3544, 0.7332, 0.9636], ["O", 0.664, 0.4611, 0.7197], ["O", 0.5226, 0.0621, 0.6217], ["O", 0.7915, 0.869, 0.8863], ["Ca", 0.3317, 0.0471, 0.7737], ["O", 0.5351, 0.1934, 0.8964], ["Ca", 0.3575, 0.2958, 0.6561], ["Si", 0.1772, 0.7074, 0.9488], ["O", 0.2749, 0.9184, 0.865], ["Ca", 0.9856, 0.6297, 0.651], ["Ca", 0.4523, 0.5986, 0.7828], ["O", 0.3609, 0.567, 0.8293], ["Ca", 0.8653, 0.3416, 0.8306], ["N", 0.737, 0.1475, 0.9156], ["Ca", 0.6654, 0.6618, 0.9313], ["Ca", 0.126, 0.0011, 0.8765], ["Ca", 0.4212, 0.2871, 0.9232], ["Ca", 0.5053, 0.5738, 0.707], ["O", 0.1782, 0.6312, 0.6703], ["Si", 0.5188, 0.7034, 0.6344], ["N", 0.963, 0.9477, 0.7351], ["N", 0.1808, 0.8508, 0.9613], ["Ca", 0.4435, 0.1433, 0.8529], ["O", 0.7739, 0.0983, 0.8081], ["Si", 0.7273, 0.5826, 0.8202], ["Si", 0.7551, 0.5153, 0.6912], ["N", 0.2922, 0.0959, 0.6259], ["Si", 0.8025, 0.8845, 0.7486], ["Si", 0.8569, 0.3929, 0.7638], ["Si", 0.0072, 0.3096, 0.6359], ["Ca", 0.008, 0.4339, 0.7046], ["Ca", 0.4854, 0.2279, 0.7145], ["O", 0.8866, 0.6907, 0.8066], ["Si", 0.7011, 0.2354, 0.8909], ["Ca", 0.842, 0.0673, 0.858], ["O", 0.2007, 0.7073, 0.9156], ["N", 0.6354, 0.5205, 0.6697], ["Ca", 0.0251, 0.1162, 0.6946], ["O", 0.4866, 0.0092, 0.7259], ["O", 0.7636, 0.0117, 0.7535], ["O", 0.804, 0.2935, 0.7375], ["O", 0.8585, 0.1535, 0.624], ["O", 0.2292, 0.027, 0.9171], ["Ca", 0.8624, 0.4846, 0.9376], ["Si", 0.4026, 0.0477, 0.6442], ["Ca", 0.8997, 0.0548, 0.9263], ["O", 0.2689, 0.4269, 0.8916], ["O", 0.1105, 0.8307, 0.6246], ["Ca", 0.1187, 0.6895, 0.8693]]}, "definitions": "The barrier for holes is the channel's valence edge less the insulator's, and that for electrons is the insulator's conduction edge less the channel's. By our own rule, the glass's valence edge passes over one filled level for every 20 anions, which in oxides usually puts it 0.2 to 0.7 eV under the highest, and with nitrogen can put it further. Its conduction edge passes over up to as many empty levels that are spread over fewer than ten atoms.", "run_times": ["r²SCAN and HSE06 on the channel's crystal (4 atoms): 11 s on 16 vCPUs (Intel Xeon).", "melt, quench and vibrations of the glass with PET-MAD, 6 runs (120 atoms): 1,123 to 2,894 s each on 4 vCPUs (AMD EPYC, Intel Xeon).", "r²SCAN relaxation of the glass in the DFT code, 6 runs (120 atoms): 176 to 477 s each on 16 vCPUs (Intel Xeon).", "levels of the glass in the DFT code, once with HSE06 and twice with dielectric-dependent PBE0, 6 runs (120 atoms): 323 to 515 s each on 16 vCPUs (Intel Xeon).", "melt and quench of the insulator on the channel with PET-MAD, 10 runs (300 atoms): 971 to 1,404 s each on 16 vCPUs (AMD EPYC, Intel Xeon).", "r²SCAN relaxation of the stack in the DFT code, 10 runs (390 atoms): 422 to 1,479 s each on 16 vCPUs (Intel Xeon)."]}